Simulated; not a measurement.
{"formula": "YbZnPb", "space_group": "P6_3mc", "property": "orbital make-up of the electronic states", "method": {"name": "r²SCAN, with Löwdin's projections of the states", "program": "our DFT code", "known_error": "In our tests on 61 crystals, our DFT code and VASP agreed within 0.05 eV on a centre and 1 point on a share nine times in ten, but another choice of orbitals often changes a share by 10 to 60% of itself, and typically moves a centre by 0.1 eV, or by 0.3 for an early metal's d and 0.7 for a metal's p."}, "notes": ["Our DFT code projects the states on free atoms' orbitals, made orthogonal by Löwdin's method, and our own script averages over energy, so counts and shares are approximate.", "A shell's centre is the mean energy of the middle 80% of its filled states, over all its element's atoms, and its marks are the means around their 10% and 90% points. Its count includes its share of the bonds, so a formally empty shell has one too.", "In our tests against measurement (in arXiv:1505.05245 and arXiv:2007.11150), r²SCAN put the d states of Zn and Cd 1.6 to 3.2 eV too high.", "Energies are from the Fermi level, and states are counted down to −12 eV, or −17 for Yb 5d, Zn 3d, Pb 6s and Pb 6p. A shell may have gaps between its marks, so its centre is a mean and needn't be a level. Weight in a distant band can pull a mark far out, and the centre too.", "Densities of states are of both spins, and are converged to about 5%, except beside narrow peaks and in dips. Those at the Fermi level are averaged over about 0.1 eV, so beside a steep edge they take in its tail.", "The rest of the states lies in shells that aren't named, such as most elements' outer s, or in no orbital, as between the atoms. Most metals' empty p shells aren't projected on, so their neighbours' counts and shares take in part of that weight.", "The d shell of Yb is wide enough to take in part of the neighbours' states, so its weight in the filled states and at the Fermi level can be too high.", "These states are calculated without spin–orbit coupling, which would split Pb 6p and Yb 4f.", "The remaining notes are on the crystal's structure and ground state.", "r²SCAN binds trivalent Yb too weakly, by about 0.6 eV for each Yb atom beyond its usual error, and divalent YbCl₂ by 0.4, in our tests against measurement. It also puts Yb's filled 4f levels too high, which narrows the gap of a compound of divalent Yb or closes it."], "caution": "The crystal's structure or ground state is in some doubt; see the notes after the results.", "structure": {"cell": {"a": 4.711, "c": 7.506}, "sites": [["Yb", "2a", 0, 0, 0], ["Zn", "2b", "1/3", "2/3", 0.1854], ["Pb", "2b", "1/3", "2/3", 0.777]], "relaxed_in": "r²SCAN", "starting_structure": "a calculated one from the Materials Project"}, "values": {"filled_shells": {"Yb 5d": {"electrons_per_atom": 2.0, "centre_eV": -3.81, "lower_mark_eV": -9.8, "upper_mark_eV": -0.8}, "Yb 4f": {"electrons_per_atom": 13.8, "centre_eV": -0.35, "lower_mark_eV": -0.4, "upper_mark_eV": -0.3}, "Zn 3d": {"electrons_per_atom": 9.9, "centre_eV": -7.93, "lower_mark_eV": -8.0, "upper_mark_eV": -7.8}, "Pb 6s": {"electrons_per_atom": 1.4, "centre_eV": -9.42, "lower_mark_eV": -10.4, "upper_mark_eV": -5.1}, "Pb 6p": {"electrons_per_atom": 3.3, "centre_eV": -2.77, "lower_mark_eV": -5.5, "upper_mark_eV": -1.2}}, "states_at_the_fermi_level_per_eV_per_atom": 0.25, "mean_states_per_eV_per_atom_in_ranges_from_the_fermi_level": {"−1.5 to 0 eV": 3.29, "−0.3 to 0 eV": 2.54, "0 to 0.3 eV": 0.22, "0 to 1.5 eV": 0.46}, "shares_at_the_fermi_level_percent": {"Yb 4f": 42, "Yb 5d": 28, "Pb 6p": 16, "Pb 6s": 1, "Zn 3d": 1, "the rest": 11}, "states_at_the_fermi_level_per_eV_per_atom_of_its_element": {"Yb 5d": 0.21, "Yb 4f": 0.31, "Zn 3d": 0.004, "Pb 6s": 0.008, "Pb 6p": 0.12}}, "ground_state": {"method": "r²SCAN", "program": "our DFT code", "energy_above_hull_meV_per_atom": 0, "magnetic_order": "none"}, "notes_on_the_results": {"notes": ["Within 1.5 eV of the Fermi level the density of states, per eV and atom and averaged over about 0.1 eV, is highest (22.26) at −0.35 eV. It stays above half of that from −0.42 to −0.28 eV. Within 1.5 eV of the Fermi level it is lowest (0.14) at −0.70 eV.", "The remaining notes are on the crystal's structure and ground state.", "Learned potentials relaxed some other structures of this formula and put them higher, and DFT didn't calculate them, so one may still be lower.", "Spin–orbit coupling takes the ground state's density of states at the Fermi level from 0.25 to 0.83 per eV per atom. So large a change may come from a sharp peak, and is then unreliable."]}, "run_times": {"this_property": ["Our DFT code, r²SCAN single point with density of states (6 atoms, 405 k-points, 2,304-point k-mesh for the density of states): 56 s on 4 vCPUs (AMD EPYC)."]}}